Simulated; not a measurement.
{"material": "amorphous Ge₂₈As₂₆Sb₁₅Se₃₁", "family": "selector and phase-change alloys", "design": {"base": "Ge", "second": "As", "second_percent": 26, "third": "Se", "third_percent": 31, "fourth": "Sb", "fourth_percent": 15}, "nominal_atomic_percent": {"As": 26.0, "Ge": 28.0, "Sb": 15.0, "Se": 31.0}, "method": "One cell of this glass, which learned potentials quenched from the melt and DFT then relaxed. One cell's values scatter about the glass's. The melts were cooled under a load, which was chosen to bring six trial glasses near their measured densities. So fast a quench leaves more disorder than a real glass has, and the composition may really crystallise or unmix. VASP then calculated the cells in r²SCAN+rVV10 at one k-point, without spin. A cell counts as relaxed if no force is over 0.15 eV/Å. A learned potential proposes how the ions follow a strain or a field, and directions in which it slides are pinned. That can leave one cell's modulus a fifth too high. The moduli are Voigt's averages, an upper bound. Neighbours are counted within 0.4 Å of the sum of their covalent radii but not across four-membered rings, and their means are over the atoms. The mean bond length averages each kind of bond's median. The formation energy is from the elements' crystals and molecules, whose runs had their own cutoff and k-meshes, with no correction. The electrons' responses are plain r²SCAN's. The spectrum is of independent electrons on a finer mesh, with the empty bands raised by HSE06's shift. Tauc's line is fitted where α is 100,000 to 400,000 per cm. The index is at 1550 nm, from that spectrum alone. The index leaves out the defects' absorption, below the Tauc gap or under 0.25 eV in r²SCAN. A nearly gapless cell's index can be a fifth from the others'.", "check_against_measurements": {"summary": "Against measurements on chalcogenide films and glasses, this method's mean error, and its root-mean-square error in a change, were: density 3% low and 4% (32 cases, and 1 with no value); Young's modulus 14% low and 20% (32 cases); index 7% high and 11% (18 cases); dielectric constant κ 4% high and 24% (8 cases, and 2 with no value); Tauc gap 22% low and 29% (27 cases). Over amorphous materials of all sorts, they were 1% high and 2% for 50 bond lengths, and 1% high and 13% for 53 coordination numbers. Between like materials the Tauc gap did no better than predicting no change. There were too few cases to judge dielectric constant κ. No formation energy or thermal conductivity was compared.", "properties": {"density": {"bar": "met", "least_change_taken_as_resolved": "10%"}, "Young's modulus": {"bar": "missed, with an error in a change of 20%, against a bar of 13% and 44% for predicting no change", "least_change_taken_as_resolved": "22%"}, "refractive index": {"bar": "missed, with an error in a change of 11%, against a bar of 3.5% and 22% for predicting no change", "least_change_taken_as_resolved": "13%"}, "mean bond length": {"bar": "missed, with an error in a change of 2.7% among films, against a bar of 2% and 22% for predicting no change", "least_change_taken_as_resolved": "4%"}, "mean coordination number": {"bar": "missed, with an error in a change of 13% (15% among films), against a bar of 10% and 69% for predicting no change", "least_change_taken_as_resolved": "17%"}}, "failed": {"Tauc gap, between like materials": "an error in a change of 29%, against a bar of 9% and 24% for predicting no change"}}, "atoms_in_the_cell": {"As": 25, "Ge": 27, "Sb": 15, "Se": 30}, "density_g_per_cm3": 5.026, "youngs_modulus_gpa": 29.982, "mean_coordination": 3.01, "mean_bond_length_angstrom": 2.527, "formation_energy_ev_per_atom": -0.035, "bulk_modulus_gpa": 21.141, "shear_modulus_gpa": 11.864, "failures": [], "structure_from_the_learned_potential": {"cubic_cell_side_angstrom": 13.8, "positions_angstrom": {"As": [[12.017, 2.058, 11.649], [10.633, 11.327, 1.255], [5.917, 6.641, 11.501], [4.291, 8.956, 1.459], [10.282, 2.492, 8.884], [4.35, 10.103, 13.074], [12.86, 4.854, 13.57], [3.979, 6.532, 13.055], [11.717, 5.8, 10.087], [1.021, 5.858, 0.84], [11.356, 4.541, 8.01], [0.913, 7.519, 7.275], [11.146, 8.224, 6.863], [2.726, 8.485, 12.128], [11.715, 8.43, 1.691], [12.987, 11.787, 1.688], [5.409, 1.929, 7.342], [8.066, 9.298, 0.264], [13.396, 9.158, 10.471], [2.051, 12.825, 3.432], [8.78, 7.025, 0.761], [11.834, 13.402, 11.89], [10.076, 10.077, 8.033], [9.336, 6.622, 10.058], [0.144, 2.451, 2.699]], "Ge": [[12.654, 7.613, 8.688], [3.074, 4.631, 11.777], [7.229, 3.276, 2.061], [13.44, 13.564, 13.797], [7.845, 8.483, 4.089], [8.188, 10.739, 6.437], [9.452, 9.09, 10.203], [11.526, 6.329, 2.845], [8.173, 2.095, 0.153], [5.281, 12.019, 5.308], [3.19, 0.362, 12.591], [6.866, 0.1, 8.005], [10.096, 13.163, 13.603], [2.058, 5.459, 6.304], [7.022, 3.879, 7.519], [2.984, 10.381, 3.071], [0.78, 4.834, 3.039], [2.532, 6.943, 8.969], [6.548, 9.68, 2.189], [8.925, 2.377, 6.811], [6.629, 0.662, 12.461], [13.59, 2.366, 0.136], [6.398, 8.916, 12.313], [7.259, 5.617, 13.27], [8.332, 4.304, 3.999], [8.042, 2.91, 10.021], [3.429, 13.69, 5.256]], "Sb": [[0.023, 11.662, 9.67], [11.065, 7.308, 13.165], [9.135, 6.466, 7.356], [4.03, 2.401, 4.535], [13.109, 10.782, 5.803], [13.253, 13.072, 4.049], [6.689, 12.284, 2.855], [1.73, 11.079, 7.392], [12.962, 2.343, 7.731], [9.559, 12.404, 3.437], [3.518, 2.124, 9.2], [11.655, 12.243, 7.861], [0.498, 8.531, 1.103], [11.253, 9.928, 11.939], [2.536, 1.403, 2.172]], "Se": [[10.137, 3.026, 4.871], [7.18, 8.4, 6.464], [8.835, 3.896, 12.454], [7.272, 10.003, 10.349], [13.006, 5.819, 4.583], [3.677, 8.766, 9.948], [9.813, 9.94, 4.412], [4.06, 5.772, 7.579], [1.35, 5.365, 10.334], [1.647, 12.451, 13.109], [5.692, 4.811, 1.159], [3.948, 13.643, 10.417], [8.213, 0.307, 9.952], [1.378, 3.184, 6.418], [4.961, 3.535, 10.888], [8.499, 0.057, 6.284], [11.165, 4.436, 1.468], [4.231, 9.871, 5.064], [2.189, 2.688, 13.103], [4.873, 0.134, 0.385], [0.082, 1.902, 10.154], [2.012, 13.694, 7.168], [10.162, 1.291, 1.212], [7.87, 12.471, 13.214], [2.819, 5.598, 4.036], [6.478, 4.911, 5.307], [5.757, 11.785, 7.726], [6.33, 1.598, 3.492], [9.477, 6.495, 4.17], [1.13, 8.966, 3.572]]}}, "structure_relaxed_by_dft": {"cubic_cell_side_angstrom": 13.844, "positions_angstrom": {"As": [[11.783, 2.063, 11.992], [10.615, 11.221, 1.4], [6.163, 6.873, 11.285], [4.448, 9.236, 0.918], [10.245, 2.569, 9.031], [4.649, 10.506, 12.669], [13.088, 4.615, 13.61], [4.304, 7.019, 12.884], [11.926, 5.855, 10.038], [1.159, 5.654, 0.898], [11.506, 4.482, 8.029], [1.036, 7.479, 7.145], [11.237, 8.148, 6.697], [2.987, 8.861, 11.837], [11.967, 8.349, 1.749], [12.991, 11.649, 1.717], [5.429, 2.205, 7.675], [8.301, 9.373, 0.012], [13.645, 9.187, 10.302], [2.181, 12.931, 3.157], [9.021, 7.134, 0.547], [11.631, 13.435, 11.946], [10.274, 10.028, 7.891], [9.517, 6.707, 10.032], [0.042, 2.312, 2.88]], "Ge": [[12.801, 7.633, 8.543], [3.028, 4.894, 12.357], [7.205, 3.457, 2.13], [13.344, 13.373, 13.828], [6.789, 8.472, 4.04], [7.978, 10.495, 6.882], [9.776, 9.171, 10.145], [11.526, 6.234, 2.873], [7.95, 2.129, 0.217], [5.657, 12.178, 5.432], [2.942, 0.055, 12.701], [6.676, 0.166, 8.218], [10.048, 13.11, 13.805], [1.995, 5.23, 6.414], [7.096, 4.174, 7.595], [3.335, 10.504, 2.833], [0.726, 4.691, 3.119], [2.605, 6.974, 8.943], [6.708, 9.699, 1.845], [8.881, 2.459, 6.95], [6.319, 0.726, 12.585], [13.473, 2.162, 0.36], [6.681, 9.181, 12.021], [7.433, 5.774, 13.131], [8.467, 4.371, 4.034], [7.932, 3.085, 10.153], [3.512, 13.586, 5.195]], "Sb": [[0.149, 11.643, 9.4], [11.39, 7.324, 13.156], [9.164, 6.543, 7.343], [4.343, 2.369, 5.124], [13.104, 10.711, 5.501], [13.446, 13.092, 3.953], [6.891, 12.379, 2.12], [1.682, 10.949, 7.05], [12.963, 2.238, 8.163], [9.404, 12.257, 3.53], [3.441, 2.467, 9.492], [11.744, 12.21, 7.641], [0.686, 8.354, 1.098], [11.601, 9.925, 11.898], [2.588, 1.656, 2.276]], "Se": [[10.108, 2.911, 4.954], [7.146, 8.202, 7.292], [8.871, 3.852, 12.471], [7.762, 10.447, 10.298], [13.0, 5.717, 4.63], [3.845, 8.899, 9.595], [8.913, 9.848, 4.572], [4.03, 5.523, 7.686], [1.477, 5.722, 10.592], [1.477, 12.11, 13.173], [5.868, 5.158, 1.086], [3.562, 13.797, 10.427], [7.999, 0.477, 10.227], [1.29, 2.956, 6.597], [4.933, 3.554, 11.288], [8.327, 0.142, 6.521], [11.238, 4.406, 1.375], [4.688, 9.889, 4.907], [2.044, 2.179, 13.496], [4.612, 13.807, 0.539], [13.797, 2.144, 10.676], [1.819, 13.63, 6.906], [9.888, 1.197, 1.329], [7.717, 12.51, 13.353], [2.79, 5.342, 4.148], [6.545, 4.942, 5.308], [5.248, 12.158, 7.943], [6.171, 1.647, 3.352], [9.399, 6.571, 3.929], [1.574, 8.955, 3.463]]}}, "run_times": ["melt and quench on a learned NEP in LAMMPS, and an anneal on PET-MAD-S 1.6, 6 runs (97 to 103 atoms): 1,137 to 1,611 s each on 4 vCPUs (AMD EPYC).", "r²SCAN+rVV10 relaxation in VASP, 6 runs (97 to 103 atoms): 312 to 1,684 s each on 16 vCPUs (AMD EPYC, Intel Xeon).", "r²SCAN response to a field in VASP, 3 runs (97 to 103 atoms): 1,401 to 3,366 s each on 16 vCPUs (AMD EPYC, Intel Xeon).", "r²SCAN+rVV10 force constants in VASP, 3 runs (97 to 103 atoms): 453 to 693 s each on 16 vCPUs (AMD EPYC, Intel Xeon).", "r²SCAN+rVV10 elastic constants in VASP, 6 runs (97 to 103 atoms): 756 to 1,283 s each on 16 vCPUs (AMD EPYC, Intel Xeon).", "HSE06 levels in VASP, 4 runs (97 to 103 atoms): 161 to 277 s each on 16 vCPUs (AMD EPYC, Intel Xeon).", "r²SCAN optical spectrum in VASP, 4 runs (97 to 103 atoms): 363 to 713 s each on 16 vCPUs (AMD EPYC, Intel Xeon).", "r²SCAN response to a field in VASP, with no result: 85 s on 16 vCPUs (AMD EPYC)."]}